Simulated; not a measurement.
{"formula": "Nb", "space_group": "Im-3m", "property": "sound speeds, the Debye temperature, and rough estimates of the thermal conductivity", "method": {"name": "Christoffel's equation for sound, starting from the crystal as relaxed in rVV10", "program": "VASP 6.6.1", "run_in": "rVV10", "by_quantity": ["Debye temperature, longitudinal speed of sound, transverse speed of sound: rVV10, from the elastic constants"], "in_general": "The elastic constants, from strained cells in the ground state's own method, give the speeds and the Debye temperature. Cahill's model gives the conductivity of a glass, and Slack's formula a rough one for the crystal, with no scattering calculated and the anharmonicity guessed from Poisson's ratio. In our test on 51 measured crystals, with r²SCAN's elastic constants, Slack's was typically off by a factor of 2.6, either way. The ground state's own program gives the stresses. Our own scripts fit the elastic constants to them, and apply the published formulas."}, "structure": {"cell": {"a": 3.337}, "sites": [["Nb", "2a", 0, 0, 0]], "relaxed_in": "rVV10", "starting_structure": "a measured one from the Crystallography Open Database"}, "values": {"longitudinal_sound_speed_of_a_polycrystal_in_km/s": 5.11, "shear_sound_speed_of_a_polycrystal_in_km/s": 2.05, "Debye_mean_of_the_sound_speeds_in_km/s": 2.3, "highest_sound_speed_in_any_direction_in_km/s": 5.39, "lowest_sound_speed_in_any_direction_in_km/s": 1.77, "acoustic_impedance_of_a_polycrystal_in_MRayl": 42.5, "Debye_temperature_from_the_elastic_constants_in_K": 258, "least_lattice_thermal_conductivity_at_300_K_by_Cahill's_model_in_W/(m_K)": 0.67, "lattice_thermal_conductivity_at_300_K_by_Slack's_formula_in_W/(m_K)": null}, "notes_on_the_results": {"notes": ["Sound, from the elastic constants by VASP's rVV10: in a polycrystal 5.11 km/s lengthwise and 2.05 in shear, from a bulk modulus of 171 GPa, a shear modulus of 34.8 GPa and a density of 8.30 g/cm³. Its acoustic impedance is 42.5 MRayl.", "The three waves' speeds in km/s are 5.39, 1.77 and 1.77 along a. Over all directions they range from 1.77 to 5.39.", "Debye temperature: 258 K, from a mean speed of 2.30 km/s, which is over the single crystal's directions and weights the slowest waves most.", "Cahill's model gives 0.67 W/(m K) at 300 K for the conductivity that its lattice would have as a glass, which is roughly the least that it could have.", "In rVV10 it is a metal, whose electrons carry and scatter heat, so Slack's estimate is left out."]}, "run_times": {"this_calculation": ["The learned potential PET-OMat, finite-difference Hessian to precondition DFT's relaxation, 2 runs (1 atom): 1 s each on 4 vCPUs (AMD EPYC).", "VASP, rVV10 relaxation in a fixed cell for the elastic constants, 2 runs (1 atom, 28×28×28 k-mesh, 1 step): 65 to 96 s each on 16 vCPUs (Intel Xeon).", "Together these used 43 vCPU-minutes."]}}